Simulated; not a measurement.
{"formula": "InSb2Se", "space_group": "R3m", "property": "relaxed structure and formation energy", "method": {"name": "r²SCAN+rVV10", "program": "dft", "known_error": "On layered crystals in our tests, it missed measured formation enthalpies by 0.08 eV per atom and volumes by 1.9% on average. Its competing phases and elements may have used any of our builds. Put on one zero, their energies agreed within 0.13 meV per atom in nine of ten, but about one magnetic run in fifty ended in another state."}, "notes": ["A learned potential took the relaxation's first steps, and DFT finished it. No distortion of lower symmetry was looked for, except any that an order of spins or orbitals brings, so the crystal may be unstable against one.", "The values with spin–orbit coupling rest on a further run, with no atom moved. All the others leave it out.", "The hull is built from a list of measured and predicted phases of these elements, in the same method. Most of those were relaxed by a learned potential and then loosely by DFT, which in a few left the potential's cell as it was.", "The states at the Fermi level are averaged over about 0.1 eV.", "A label such as Sb1 counts that element's sites, in the structure's order.", "The formation energy is relative to fcc In, rhombohedral Sb and trigonal Se.", "Our list of phases has no other structure of this formula, so none was compared."], "values": {"formation_energy_eV_per_atom": -0.247, "energy_above_hull_meV_per_atom": 80, "cohesive_energy_eV_per_atom": 2.98, "band_gap_eV": 0.0, "states_at_fermi_level_per_eV_per_atom": 0.4, "unenhanced_sommerfeld_coefficient_mJ_per_K2_per_mol_of_atoms": 0.93, "density_g_per_cm3": 6.35, "volume_Å3_per_atom": 28.61, "magnetic_order": "none", "formation_energy_with_spin_orbit_eV_per_atom": -0.246, "band_gap_with_spin_orbit_eV": 0.0, "states_at_fermi_level_with_spin_orbit_per_eV_per_atom": 0.4, "dimensions_of_bonding": 2, "is_polar": true, "nearest_neighbours_Å": {"In–Se": 2.72, "Sb–Sb": 2.89}, "neighbours": {"In": "3 Se at 2.72 Å and 3 Sb at 3.27 Å", "Sb1": "3 Sb at 2.89 Å and 3 In at 3.27 Å", "Sb2": "3 Sb at 2.89 Å [trigonal pyramid]", "Se": "3 In at 2.72 Å [SeIn₃ trigonal pyramid]"}, "lowest_mixture_of_other_formulas": [{"formula": "InSe", "space_group": "R3m", "share_of_atoms": 0.5, "formation_energy_eV_per_atom": -0.654, "structure_is_from": "the Materials Project"}, {"formula": "Sb", "share_of_atoms": 0.5}], "energy_above_that_mixture_meV_per_atom": 80}, "structure": {"cell": {"a": 4.101, "c": 23.565}, "sites": [["In", "3a", 0, 0, 0], ["Sb", "3a", 0, 0, 0.2374], ["Sb", "3a", 0, 0, 0.5008], ["Se", "3a", 0, 0, 0.7233]], "relaxed_in": "r²SCAN+rVV10", "before_relaxation": {"source": "a calculated one from the Alexandria database", "space_group": "R3m", "cell": {"a": 4.179, "c": 23.46}, "sites": [["In", "3a", 0, 0, 0], ["Sb", "3a", 0, 0, 0.2344], ["Sb", "3a", 0, 0, 0.4972], ["Se", "3a", 0, 0, 0.7251]]}}, "notes_on_the_results": {"notes": ["Through its 3 Se, In shares corners with 6 In (In–Se–In 98°). That count leaves out Sb.", "The strongest bonds, judged by their lengths, form layers, and the shortest contact between those is Sb–Se at 3.52 Å.", "No lower state came from starting with parallel or opposed spins."]}, "run_times": {"relaxation_and_ground_state": ["The learned potential PET-MAD, first guess at the structure, which DFT may not use (4 atoms): 11 s on 4 vCPUs (AMD EPYC).", "r²SCAN+rVV10 single point, 6 runs: from 7 s (4 atoms, 100 k-points, spin-polarised) to 13 s (8 atoms, 169 k-points, spin-polarised, light settings) on 4 vCPUs (AMD EPYC), summing to 56 s.", "r²SCAN+rVV10 single point, 2 runs (8 atoms, 196 k-points, spin-polarised, light settings): 9 to 10 s each on 16 vCPUs (AMD EPYC).", "r²SCAN+rVV10 relaxation (4 atoms, 392 k-points, 8 steps): 22 s on 4 vCPUs (AMD EPYC).", "r²SCAN+rVV10 relaxation (4 atoms, 2,048 k-points, 7 steps): 27 s on 16 vCPUs (AMD EPYC).", "r²SCAN+rVV10 single point with band energies (4 atoms, 400 k-points, bands at 213 k-points): 21 s on 4 vCPUs (AMD EPYC).", "r²SCAN+rVV10 single point with density of states (4 atoms, 1,372 k-points): 10 s on 16 vCPUs (AMD EPYC).", "r²SCAN+rVV10+SOC single point with density of states (4 atoms, 1,372 k-points): 25 s on 16 vCPUs (AMD EPYC).", "Together these used 29 vCPU-minutes."]}}